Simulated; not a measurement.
{"formula": "Zr3O3N2", "space_group": "Cm", "property": "point defect", "of": {"defect": "interstitial N"}, "method": {"name": "DD-RSH-CAM supercell at one k-point, with the atoms held where r²SCAN left them after a search in PBEsol, and corrected for its size", "program": "VASP 6.6.1, with our DFT code for the band gap and the permittivities, and pydefect 0.10.1 for the correction"}, "notes": ["Charges from +3 to −3 were calculated, in a supercell of 80 atoms whose images lie 10.6 Å apart. There, at one mean-value k-point, away from Γ, VASP relaxed 34 defect structures with PBEsol, and then, with r²SCAN, the best at each charge that the defect held. A relaxation stops, often at its first step in the second functional, once it is predicted to gain under 4 meV more in the first or 8 meV in the second, and that gain is counted. One that runs out of steps may have up to 50 meV left. The size correction (after Kumagai and Oba) uses a static permittivity of 13 to 25 by axis.", "The search stops at a charge of +3, though the defect has more electrons to lose. So a level may be missing where the Fermi level is low.", "Each charge's spin was chosen at a k-point that splits degenerate levels, and in PBEsol unless another came close there, so a higher one may be the true one. Only its likeliest places were calculated, so a lower one may have been missed. Only the nearest neighbours are listed, so longer bonds may be left out.", "The remaining notes are on the crystal's structure and ground state.", "The gap in r²SCAN is typically 20 to 30% too narrow, by our tests."], "caution": "Some of these results are doubtful; see the notes after them.", "values": {"host_band_gap_eV": 4.59, "stable_charges": [3, 1, 0, -1, -3], "further_charges_may_be_stable": true, "transition_levels": [{"charges": "+3/+1", "above_valence_band_eV": 1.68, "below_conduction_band_eV": 2.91}, {"charges": "+1/0", "above_valence_band_eV": 1.94, "below_conduction_band_eV": 2.65}, {"charges": "0/-1", "above_valence_band_eV": 2.35, "below_conduction_band_eV": 2.24}, {"charges": "-1/-3", "above_valence_band_eV": 3.13, "below_conduction_band_eV": 1.46}]}, "structure": {"cell": {"a": 10.599, "b": 4.053, "c": 10.655, "beta": 90.39}, "sites": [["Zr", "2a", 0, 0, 0], ["Zr", "2a", 0.0025, 0, 0.3707], ["Zr", "2a", 0.0473, 0, 0.6823], ["Zr", "2a", 0.665, 0, 0.1903], ["Zr", "2a", 0.7147, 0, 0.4939], ["Zr", "2a", 0.7173, 0, 0.8711], ["O", "2a", 0.5504, 0, 0.0058], ["O", "2a", 0.6104, 0, 0.6866], ["O", "2a", 0.8093, 0, 0.046], ["O", "2a", 0.8124, 0, 0.3187], ["O", "2a", 0.8975, 0, 0.8155], ["O", "2a", 0.9018, 0, 0.5503], ["N", "2a", 0.0934, 0, 0.1785], ["N", "2a", 0.1531, 0, 0.8607], ["N", "2a", 0.1578, 0, 0.516], ["N", "2a", 0.5596, 0, 0.3595]], "relaxed_in": "r²SCAN", "starting_structure": "a calculated one from the Materials Project"}, "ground_state": {"method": "r²SCAN", "program": "our DFT code", "energy_above_hull_meV_per_atom": 3, "magnetic_order": "none"}, "notes_on_the_results": {"notes": ["VASP then ran DD-RSH-CAM on eight of the defect's structures and on the perfect cell, with the atoms held. Those are the states that were stable in r²SCAN or might become so, and the hybrid hasn't tested any other charge. The valence-band top is the perfect cell's highest level, moved by r²SCAN's step from its k-point to the true top, and the gap of 4.6 eV is DD-RSH-CAM's by our DFT code. DD-RSH-CAM's share of exact exchange falls from 100% at short range to 18% at long range, which is the inverse of the crystal's electronic permittivity, and is half way between at 0.4 Å. Where a band edge is made of d levels whose shell isn't full, DD-RSH-CAM's gap can be far too wide: by 1 to 3 eV in the monoxides from MnO to NiO (Liu et al., 2020, J. Phys.: Condens. Matter 32, 015502). In our tests it is 0.7 eV too wide in TiO₂, whose shell is empty, and in LiCoO₂, whose cobalt has no moment, it is 6.5 eV where HSE06 gives 4.2.", "As the Fermi level rises through the gap, the defect's charge goes from +3 to +1, then 0, then −1, then −3. (+3/+1) lies 1.68 eV above the valence-band top and 2.91 eV below the conduction-band bottom. It takes more than one electron at once, but there the charge +2 lies 0.03 eV higher, so near that a negative U isn't shown. (+1/0) lies 1.94 eV above the valence-band top and 2.65 eV below the conduction-band bottom. (0/−1) lies 2.35 eV above the valence-band top and 2.24 eV below the conduction-band bottom. (−1/−3) lies 3.13 eV above the valence-band top and 1.46 eV below the conduction-band bottom. It takes more than one electron at once (negative U), and there the charge −2 lies 1.00 eV higher.", "Counting from the valence-band top, the study from r²SCAN's energies, in HSE06's gap of 3.9 eV, has (+3/+1) at 1.32 eV; (+1/0) at 1.41 eV; (0/−1) at 1.83 eV; (−1/−3) at 2.50 eV. That puts (+3/+1) 2.56 eV, (+1/0) 2.47 eV, (0/−1) 2.05 eV and (−1/−3) 1.38 eV below HSE06's conduction-band bottom.", "At a charge of −3, it has 4 Zr at 2.05 to 2.15 Å, and one O atom has moved 1.9 Å away from it. At a charge of −1, it has 1 N at 1.43 Å. At a charge of 0, with one unpaired electron and 77% of the atoms' spin on two N, it has 1 N at 1.34 Å. At a charge of +1, with two unpaired electrons and 76% of the atoms' spin on two N, it has 1 N at 1.27 Å. At a charge of +3, it has 1 N at 1.13 Å, and one N atom has moved 1.2 Å towards it.", "At a charge of +3, DD-RSH-CAM leaves a force of 2.5 eV/Å, net of any in the perfect cell, on an atom, so that state might gain up to some tenths of an eV by relaxing."], "on_the_method": {"known_error": "This sort of defect wasn't checked systematically, but donors' levels deeper than 0.1 eV were 0.4 eV from measured ones on average, and anion vacancies' 0.2 eV."}}, "run_times": {"this_property": ["Our DFT code, r²SCAN DFPT permittivity and Born charges with their ground state (16 atoms, 48 k-points, further k-points of its own for the field's response): 18 s on 16 vCPUs (AMD EPYC).", "Our DFT code, RPA@r²SCAN dielectric matrix at one q-point with its ground state (16 atoms, 3 k-points, 955 empty bands, 150 eV screening cutoff): 29 s on 16 vCPUs (AMD EPYC).", "Our DFT code, DD-RSH-CAM single point (16 atoms, 24 k-points): 56 s on 16 vCPUs (AMD EPYC).", "Our DFT code, DD-RSH-CAM's screened stand-in single point with band energies (16 atoms, 24 k-points, bands at 4 k-points): 1.8 min on 16 vCPUs (AMD EPYC).", "Our DFT code, r²SCAN single point (16 atoms, 48 k-points): 8 s on 4 vCPUs (AMD EPYC).", "Our DFT code, HSE06 single point with band energies (16 atoms, 24 k-points, bands at 4 k-points): 72 s on 16 vCPUs (AMD EPYC).", "Our DFT code, r²SCAN single point with band energies (16 atoms, 98 k-points, bands at 4 k-points): 15 s on 4 vCPUs (AMD EPYC).", "Our DFT code, r²SCAN DFPT Γ-point phonons, permittivity and Born charges with their ground state (16 atoms, 48 k-points, further k-points of its own for the field's response): 48 s on 16 vCPUs (AMD EPYC).", "pydefect, finite-size charge corrections, 54 runs: 2 to 9 s each on 4 vCPUs, summing to 2.8 min.", "Its runs, timed or not, include those on the perfect crystal, and the semilocal search for the defect's structures."]}}